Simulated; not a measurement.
{"material": "amorphous SiO₂/largely crystalline HfO₂ with an oxide layer of 50% Gd and 50% Ho", "family": "dipole layers between amorphous silica and largely crystalline hafnia", "design": {"dopant": "Ho", "codopant": "Gd", "share": 50}, "added_cations_1e14_per_cm2": {"Gd": 3.63, "Ho": 3.63}, "method": "Learned potentials made this structure. NEP89 quenched the two films, and PET-MAD relaxed them, and then, with every mass set to 25 u, melted the middle of the stack at 5000 K, held it at 3200 K for 4.5 ps, cooled it to 1400 K in 9 ps and then to 100 K, and relaxed it. r²SCAN in VASP at 420 eV (PAW, Γ point, dipole correction) then relaxed it for up to 12 steps, towards 0.12 eV/Å. Atoms tagged 0 stayed where the potentials put them, and those tagged 2 moved as one body. A threshold shift is the vacuum step of a blank, which is the same stack with a layer of HfO₂, less this stack's. The learned potential is poor for open 4f shells, so it melted Y in place of Gd, and only the DFT relaxation tells the two apart. There Gd is trivalent, with its 4f electrons held in the core, so their levels are left out of the gap. The learned potential is poor for open 4f shells, so it melted Y in place of Ho, and only the DFT relaxation tells the two apart. There Ho is trivalent, with its 4f electrons held in the core, so their levels are left out of the gap. Our DFT code has no PAW file of Eu, Gd or Yb with 4f in the core, so VASP calculated these cells. The undoped ones are our DFT code's.", "check_against_measurements": "This method missed its check: for six elements, differences between mean shifts were 0.32 V off, where 0.25 was allowed and predicting no change gives 0.44. That supports a large change's direction, and not its size. The other quantities are unchecked. Measured with Gd alone, in other stacks: about −0.35 V from a cap of unknown dose, though +0.11 V without the gate's silicon overlayer (Caraveo-Frescas et al., Applied Physics Letters, 2012). No measured shift was compared for Ho.", "limits": "There is no silicon channel, gate metal or fixed charge, and the layer was put at the interface by hand. The potentials have no explicit long-range electrostatics. PET-MAD's energies favour large dipoles more than r²SCAN's do, so it probably exaggerates differences between layers. The slab's free faces can set its gap. The melt's height is fixed by an assumed volume for each oxide, which the added thickness mostly repeats.", "note": "This is one small glass. Its step scatters from glass to glass by 0.6 to 1.2 V, depending on the layer, so only the mean of many is a prediction. A state's shares are of its weight inside VASP's PAW spheres, and another division would give other shares.", "caution": "Some of these results are doubtful; see the notes after them.", "zero_of_the_shifts": "The blank only adds HfO₂ to HfO₂, which should shift nothing, yet its vacuum step lies 0.26 ± 0.05 V from that of the stack with no layer, for an unknown cause. So the zero of these shifts is unsure by about that much, and those from the blank were mostly more negative than the measured ones.", "threshold_shift_of_all_cells_V": {"mean": -0.358, "standard_error": 0.07, "cells": 127, "mean_from_the_stack_with_no_layer": -0.099}, "r2SCAN": {"vacuum_step_hafnia_less_silica_eV": 0.112, "slab_gap_eV": 3.831, "highest_filled_state_shares": {"O": 0.92, "Si": 0.0, "Hf": 0.05, "Ho": 0.02, "Gd": 0.0}, "lowest_empty_state_shares": {"O": 0.38, "Si": 0.18, "Hf": 0.07, "Ho": 0.14, "Gd": 0.23}, "threshold_shift_V": -1.451, "largest_force_left_eV_per_angstrom": 0.096, "dopants": {"Gd": {"effective_coordination_number": 4.83, "oxygen_bond_angstrom": 2.279, "share_of_its_oxygens_on_Si": 0.76, "share_of_its_oxygens_on_Hf": 0.29}, "Ho": {"effective_coordination_number": 5.37, "oxygen_bond_angstrom": 2.243, "share_of_its_oxygens_on_Si": 0.35, "share_of_its_oxygens_on_Hf": 0.7}}, "Si_O_Si_bridges": 38, "oxygens_on_one_Si": 20, "O_O_bonds": 0}, "structure_from_the_learned_potentials": {"cell_angstrom": [10.5, 10.5, 30.0], "elements": "O Si O O O O Si O O O Si O O O Si O O Si O Si O Si O O O Si O Si Si O Si Si O O O O Si O O O O O Si O O O O O Si Si Si Si O O O O O O O O Si O O Si Si Si O O Si O Si O Hf O O O Hf Hf Hf O O O Hf Hf O O O Hf Hf O O Hf O O O O Hf O O Hf Hf Hf O O O O O O Hf O Hf O O O O O Hf O Hf Hf O Hf O Hf O O O O O O Hf O Hf O O O O O Hf Hf O O O O O O Ho O Ho Ho Gd Gd O O O O O O O Gd O Ho Gd O", "tags": "10101111011001011011101010001011110111000010000100101010010000010110110022222221112212211212111112211222112221112121212121212121221122121211121111111111111111111111", "positions_angstrom": [[3.088, 2.486, 13.511], [9.276, 6.598, 9.128], [1.281, 10.077, 10.515], [2.996, 5.014, 5.41], [6.813, 2.919, 11.057], [6.838, 7.19, 14.354], [9.63, 5.844, 11.996], [8.843, 9.086, 12.916], [1.563, 6.036, 7.141], [8.759, 6.417, 10.672], [0.562, 10.24, 15.394], [9.256, 2.443, 7.695], [2.486, 1.594, 9.135], [9.805, 9.179, 15.759], [8.118, 1.306, 7.584], [9.387, 2.354, 10.542], [3.846, 3.908, 18.439], [5.619, 5.34, 8.682], [3.389, 0.802, 11.501], [2.639, 0.27, 10.087], [6.753, 8.587, 16.709], [3.418, 9.474, 7.664], [5.463, 3.089, 14.66], [8.483, 7.932, 8.609], [4.602, 8.523, 15.276], [4.455, 5.193, 6.113], [5.246, 6.572, 5.751], [1.819, 4.564, 6.478], [8.75, 1.7, 14.957], [4.248, 5.209, 7.771], [4.079, 2.334, 14.822], [0.257, 3.252, 10.558], [0.126, 6.995, 12.567], [10.429, 4.598, 11.381], [0.328, 7.123, 9.074], [6.303, 9.652, 12.94], [7.76, 10.305, 12.744], [1.533, 2.645, 11.363], [0.644, 3.569, 8.982], [4.739, 2.2, 7.828], [10.146, 8.079, 6.7], [4.772, 8.794, 7.089], [5.923, 7.659, 15.636], [6.522, 4.073, 8.162], [7.016, 1.912, 6.55], [3.622, 9.763, 9.267], [6.17, 6.789, 8.209], [7.848, 0.341, 11.206], [5.922, 2.996, 7.071], [5.887, 7.631, 6.836], [7.844, 1.778, 10.476], [8.675, 8.676, 7.184], [1.31, 9.704, 14.017], [8.685, 10.321, 7.232], [4.338, 7.856, 12.295], [0.257, 4.085, 6.375], [2.465, 3.141, 6.999], [5.968, 4.949, 12.683], [2.119, 8.528, 7.518], [7.323, 1.287, 8.999], [10.026, 3.853, 7.828], [3.101, 0.407, 6.932], [5.366, 3.873, 5.811], [5.664, 4.034, 11.404], [0.922, 7.451, 7.58], [3.038, 2.393, 11.92], [4.194, 3.346, 11.301], [9.201, 5.213, 8.229], [2.865, 4.015, 17.157], [5.604, 5.286, 10.284], [3.167, 1.871, 7.679], [7.318, 8.254, 6.346], [9.694, 2.363, 23.06], [8.339, 9.367, 24.52], [3.088, 5.863, 24.53], [8.339, 5.862, 24.522], [9.707, 5.862, 23.053], [7.038, 4.11, 24.159], [9.707, 9.364, 23.052], [4.551, 2.359, 20.894], [9.583, 4.515, 18.972], [1.839, 8.794, 20.327], [1.792, 7.612, 24.16], [7.044, 7.613, 24.152], [5.464, 7.438, 19.147], [8.28, 0.627, 22.57], [5.889, 2.365, 24.588], [7.41, 2.074, 17.702], [6.834, 6.084, 18.02], [3.031, 4.105, 22.579], [9.439, 5.795, 21.068], [1.784, 0.615, 24.167], [7.656, 1.102, 15.974], [9.369, 2.401, 17.664], [9.56, 9.342, 20.959], [8.405, 6.476, 16.688], [8.673, 8.799, 17.508], [0.637, 2.363, 24.59], [5.56, 4.111, 22.775], [0.319, 2.836, 19.137], [3.533, 4.027, 20.385], [4.455, 5.863, 23.058], [0.311, 4.11, 22.777], [5.899, 5.868, 24.58], [3.254, 2.87, 16.091], [9.561, 2.469, 20.881], [3.043, 7.615, 22.576], [5.558, 0.617, 22.776], [4.442, 2.364, 23.067], [3.415, 0.324, 18.961], [5.194, 0.671, 19.993], [4.117, 5.907, 20.927], [5.9, 9.362, 24.582], [0.317, 0.808, 19.391], [5.57, 7.615, 22.764], [1.867, 6.374, 19.212], [7.037, 0.616, 24.159], [7.271, 2.135, 19.808], [4.454, 9.365, 23.06], [1.608, 9.976, 18.735], [3.08, 2.366, 24.548], [3.46, 7.624, 20.001], [8.281, 4.104, 22.571], [8.296, 4.207, 20.486], [0.647, 5.867, 24.584], [4.669, 9.176, 20.872], [3.088, 9.366, 24.532], [8.447, 10.495, 18.39], [0.311, 0.617, 22.776], [3.03, 0.627, 22.581], [6.665, 8.069, 20.616], [3.08, 8.362, 17.944], [1.786, 4.11, 24.166], [8.331, 2.365, 24.539], [7.181, 4.107, 17.258], [0.321, 7.614, 22.767], [10.3, 1.161, 15.134], [8.294, 7.615, 22.566], [8.768, 0.576, 20.329], [1.758, 6.919, 17.297], [6.924, 10.0, 20.452], [0.647, 9.36, 24.583], [0.362, 6.327, 15.946], [5.724, 0.837, 18.067], [8.071, 7.62, 19.146], [1.279, 3.708, 17.503], [4.292, 10.116, 16.903], [4.251, 0.727, 15.015], [10.485, 7.468, 20.223], [9.668, 4.473, 16.736], [4.156, 9.643, 13.359], [9.332, 7.268, 14.629], [2.952, 5.528, 16.611], [1.652, 10.284, 16.614], [8.73, 3.343, 14.988], [5.653, 6.2, 16.338], [8.609, 5.623, 13.22], [8.242, 1.144, 13.509], [1.73, 3.461, 20.306], [6.235, 7.206, 12.203], [6.779, 5.246, 19.856], [0.382, 9.096, 12.152], [6.82, 4.667, 14.779], [0.17, 8.362, 18.171]]}, "structure_after_r2SCAN": {"cell_angstrom": [10.5, 10.5, 30.0], "elements": "O Si O O O O Si O O O Si O O O Si O O Si O Si O Si O O O Si O Si Si O Si Si O O O O Si O O O O O Si O O O O O Si Si Si Si O O O O O O O O Si O O Si Si Si O O Si O Si O Hf O O O Hf Hf Hf O O O Hf Hf O O O Hf Hf O O Hf O O O O Hf O O Hf Hf Hf O O O O O O Hf O Hf O O O O O Hf O Hf Hf O Hf O Hf O O O O O O Hf O Hf O O O O O Hf Hf O O O O O O Ho O Ho Ho Gd Gd O O O O O O O Gd O Ho Gd O", "tags": "10101111011001011011101010001011110111000010000100101010010000010110110022222221112212211212111112211222112221112121212121212121221122121211121111111111111111111111", "positions_angstrom": [[3.033, 2.35, 13.528], [9.276, 6.598, 9.128], [1.252, 10.025, 10.505], [2.996, 5.014, 5.41], [6.784, 2.913, 11.042], [6.777, 7.12, 14.36], [9.601, 5.818, 11.975], [8.747, 9.04, 12.858], [1.563, 6.036, 7.141], [8.734, 6.399, 10.65], [0.462, 10.142, 15.406], [9.256, 2.443, 7.695], [2.486, 1.594, 9.135], [9.703, 9.096, 15.782], [8.118, 1.306, 7.584], [9.368, 2.34, 10.543], [3.762, 3.855, 18.436], [5.619, 5.34, 8.682], [3.344, 0.759, 11.488], [2.6, 0.247, 10.08], [6.697, 8.479, 16.715], [3.418, 9.474, 7.664], [5.402, 2.948, 14.624], [8.483, 7.932, 8.609], [4.536, 8.413, 15.288], [4.455, 5.193, 6.113], [5.246, 6.572, 5.751], [1.819, 4.564, 6.478], [8.666, 1.616, 14.966], [4.248, 5.209, 7.771], [4.016, 2.211, 14.852], [0.244, 3.234, 10.558], [0.076, 6.991, 12.528], [10.432, 4.596, 11.352], [0.328, 7.123, 9.074], [6.207, 9.634, 12.917], [7.671, 10.27, 12.724], [1.501, 2.609, 11.371], [0.644, 3.569, 8.982], [4.739, 2.2, 7.828], [10.146, 8.079, 6.7], [4.772, 8.794, 7.089], [5.858, 7.552, 15.651], [6.522, 4.073, 8.162], [7.016, 1.912, 6.55], [3.622, 9.763, 9.267], [6.17, 6.789, 8.209], [7.778, 0.333, 11.196], [5.922, 2.996, 7.071], [5.887, 7.631, 6.836], [7.82, 1.773, 10.484], [8.675, 8.676, 7.184], [1.194, 9.596, 14.017], [8.685, 10.321, 7.232], [4.286, 7.769, 12.289], [0.257, 4.085, 6.375], [2.465, 3.141, 6.999], [5.902, 4.904, 12.694], [2.119, 8.528, 7.518], [7.323, 1.287, 8.999], [10.026, 3.853, 7.828], [3.101, 0.407, 6.932], [5.366, 3.873, 5.811], [5.616, 4.0, 11.412], [0.922, 7.451, 7.58], [3.001, 2.335, 11.938], [4.156, 3.289, 11.32], [9.201, 5.213, 8.229], [2.771, 3.93, 17.158], [5.561, 5.25, 10.278], [3.167, 1.871, 7.679], [7.318, 8.254, 6.346], [9.599, 2.214, 23.02], [8.244, 9.218, 24.481], [2.993, 5.714, 24.491], [8.243, 5.713, 24.482], [9.611, 5.713, 23.014], [6.942, 3.961, 24.12], [9.611, 9.215, 23.012], [4.478, 2.204, 20.864], [9.503, 4.356, 18.953], [1.758, 8.647, 20.303], [1.697, 7.463, 24.121], [6.948, 7.464, 24.112], [5.379, 7.292, 19.131], [8.185, 0.478, 22.53], [5.794, 2.216, 24.549], [7.345, 1.925, 17.722], [6.749, 5.928, 18.033], [2.935, 3.956, 22.54], [9.375, 5.649, 21.035], [1.689, 0.466, 24.128], [7.567, 0.997, 15.967], [9.295, 2.27, 17.621], [9.473, 9.192, 20.926], [8.295, 6.288, 16.663], [8.59, 8.7, 17.538], [0.541, 2.214, 24.55], [5.464, 3.962, 22.736], [0.229, 2.676, 19.109], [3.456, 3.863, 20.38], [4.359, 5.714, 23.018], [0.215, 3.961, 22.738], [5.803, 5.719, 24.54], [3.203, 2.796, 16.101], [9.504, 2.326, 20.86], [2.948, 7.466, 22.536], [5.463, 0.468, 22.736], [4.347, 2.215, 23.027], [3.342, 0.172, 18.954], [5.09, 0.492, 20.01], [4.015, 5.759, 20.899], [5.804, 9.212, 24.542], [0.219, 0.655, 19.35], [5.474, 7.466, 22.724], [1.772, 6.249, 19.189], [6.942, 0.467, 24.119], [7.247, 2.03, 19.8], [4.358, 9.216, 23.02], [1.534, 9.838, 18.734], [2.985, 2.217, 24.509], [3.375, 7.468, 19.988], [8.186, 3.955, 22.532], [8.227, 4.055, 20.468], [0.552, 5.718, 24.545], [4.575, 9.014, 20.847], [2.993, 9.217, 24.492], [8.35, 10.382, 18.394], [0.215, 0.468, 22.737], [2.934, 0.478, 22.541], [6.582, 7.913, 20.597], [2.99, 8.243, 17.926], [1.69, 3.961, 24.127], [8.236, 2.216, 24.5], [7.07, 3.955, 17.298], [0.226, 7.465, 22.727], [10.212, 1.059, 15.111], [8.199, 7.466, 22.527], [8.691, 0.433, 20.335], [1.667, 6.815, 17.299], [6.841, 9.842, 20.434], [0.551, 9.211, 24.543], [0.272, 6.217, 15.966], [5.665, 0.677, 18.105], [7.982, 7.489, 19.119], [1.191, 3.585, 17.488], [4.26, 9.975, 16.944], [4.172, 0.612, 15.102], [10.404, 7.335, 20.216], [9.596, 4.356, 16.758], [4.046, 9.555, 13.376], [9.257, 7.162, 14.661], [2.838, 5.436, 16.585], [1.548, 10.168, 16.621], [8.664, 3.256, 15.009], [5.579, 6.092, 16.343], [8.564, 5.551, 13.165], [8.152, 1.099, 13.503], [1.683, 3.244, 20.235], [6.216, 7.163, 12.196], [6.73, 5.154, 19.884], [0.287, 9.078, 12.156], [6.746, 4.561, 14.815], [0.074, 8.244, 18.173]]}, "notes_on_the_results": {"known_limit": "Where our DFT code holds a lanthanide's 4f shell in the core, it uses pslibrary's PAW files with an added f projector. That projector was set by agreement with VASP, so a repeat in VASP isn't wholly independent. "}, "run_times": ["melt and quench of 2 cells with the learned potential PET-MAD, 64 runs (164 atoms): 2,110 to 5,670 s each on 4 vCPUs (AMD EPYC, Intel Xeon).", "r²SCAN relaxation in VASP, 128 runs (164 atoms): 1,532 to 10,243 s each on 16 vCPUs (AMD EPYC, Intel Xeon).", "HSE06 single point in VASP, 4 runs (164 atoms): 1,679 to 2,540 s each on 16 vCPUs (AMD EPYC, Intel Xeon)."]}